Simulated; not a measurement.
{"formula": "BaCu(CO3)2", "space_group": "P-1", "property": "orbital make-up of the electronic states", "method": {"name": "r²SCAN+U (U = 3 eV on Cu), with Löwdin's projections of the states", "program": "our DFT code", "known_error": "In our tests on eleven compounds of Cr to Ni, VASP's U, which acts on other orbitals than our DFT code's, gave the d states 1 to 9 points more of the valence edge, in one made the lowest empty state another band's, and moved the d states' centre up by up to 0.4 eV and the anion's p down by up to 0.6 in the five where those were compared, while another choice of orbitals often changes a share by 10 to 60% of itself."}, "notes": ["Our DFT code projects the states on free atoms' orbitals, made orthogonal by Löwdin's method, and our own script averages over energy, so counts and shares are approximate.", "A shell's centre is the mean energy of the middle 80% of its filled states, over all its element's atoms, and its marks are the means around their 10% and 90% points. Its count includes its share of the bonds, so a formally empty shell has one too.", "What a shell has below the lowest energy that is counted, as in the 2s bands of N, O and F, is left out, so its count can be short.", "Energies are from the valence-band top, and states are counted down to −12 eV, or −17 for Ba 5p. A shell may have gaps between its marks, so its centre is a mean and needn't be a level. Weight in a distant band can pull a mark far out, and the centre too.", "The U lowers the filled states of the shell that it acts on and raises the empty ones, so these figures depend on its size.", "The shares of the highest filled and the lowest empty state are means over any states that are degenerate with them. Those within 0.3 eV can differ, since a flatter band nearby can outweigh that state.", "The rest of the states lies in shells that aren't named, such as most elements' outer s, or in no orbital, as between the atoms. Most metals' empty p shells aren't projected on, so their neighbours' counts and shares take in part of that weight.", "The empty d shell of Ba is projected on for the shares, and not for the counts.", "The d shell of Ba is wide enough to take in part of the neighbours' states, so its weight in the filled states can be too high.", "These states are calculated without spin–orbit coupling, which would split Ba 5p.", "The remaining notes are on the crystal's structure and ground state.", "In our tests on ten oxides and oxychlorides of divalent Cu, the gap in r²SCAN with a U missed measured ones by 0.4 eV on average, and was from 1.0 too narrow to 0.4 too wide.", "r²SCAN+U can choose the wrong magnetic order, or give one to a crystal that really has none.", "With a U, an order of the d orbitals can distort a crystal far more than it really does."], "caution": "The crystal's structure or ground state is in some doubt; see the notes after the results.", "values": {"filled_shells": {"Ba 5p": {"electrons_per_atom": 6.0, "centre_eV": -10.59, "lower_mark_eV": -10.7, "upper_mark_eV": -9.0}, "Cu 3d": {"electrons_per_atom": 9.2, "centre_eV": -3.36, "lower_mark_eV": -5.5, "upper_mark_eV": -1.6}, "C 2p": {"electrons_per_atom": 1.4, "centre_eV": -6.08, "lower_mark_eV": -7.3, "upper_mark_eV": -4.5}, "O 2p": {"electrons_per_atom": 4.9, "centre_eV": -3.27, "lower_mark_eV": -7.5, "upper_mark_eV": -0.6}}, "shares_within_0.3_eV_of_the_valence_band_top_percent": {"O 2p": 87, "Cu 3d": 9, "Ba 5d": 1, "the rest": 2}, "shares_within_0.3_eV_of_the_conduction_band_bottom_percent": {"Cu 3d": 66, "O 2p": 25, "C 2p": 2, "Ba 5d": 1, "the rest": 6}, "shares_of_the_highest_filled_state_percent": {"O 2p": 86, "Cu 3d": 11, "the rest": 2}, "shares_of_the_lowest_empty_state_percent": {"Cu 3d": 67, "O 2p": 24, "C 2p": 3, "Ba 5d": 1, "the rest": 6}}, "structure": {"cell": {"a": 4.726, "b": 5.168, "c": 6.311, "alpha": 71.04, "beta": 69.44, "gamma": 66.12}, "sites": [["Ba", "1a", 0, 0, 0], ["Cu", "1h", 0.5, 0.5, 0.5], ["C", "2i", 0.1793, 0.3177, 0.2784], ["O", "2i", 0.1101, 0.608, 0.7439], ["O", "2i", 0.2548, 0.5183, 0.3034], ["O", "2i", 0.3744, 0.0687, 0.2575]], "relaxed_in": "r²SCAN+U (U = 3 eV on Cu)", "starting_structure": "a calculated one from the Alexandria database"}, "ground_state": {"method": "r²SCAN+U", "program": "our DFT code", "energy_above_hull_meV_per_atom": 23, "magnetic_order": "antiferromagnetic"}, "notes_on_the_results": {"notes": ["The highest energy at which Ba 5p holds most of the states is −10.40 eV, and the next band begins 1.15 eV above that.", "The remaining notes are on the crystal's structure and ground state.", "The crystal's relaxation began in space group R-3 with 10 atoms in the primitive cell, and didn't keep that symmetry.", "The electrons with a U may settle in several states, and this is the lowest that a search found in this cell."]}, "run_times": {"this_property": ["Our DFT code, r²SCAN+U single point with density of states, 2 runs (20 atoms, 100 k-points, 880-point k-mesh for the density of states, spin-polarised): 59 to 76 s each on 16 vCPUs (AMD EPYC).", "Of these, the runs added for the analysis of the shells (methods run: r²SCAN+U) used 20 vCPU-minutes.", "Of these, the runs added for the analysis of the band edges (methods run: r²SCAN+U) used 16 vCPU-minutes.", "A calculation may also rest on runs that weren't added for it."]}}